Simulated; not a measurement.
{"formula": "MnS5F", "space_group": "P1", "property": "electronic permittivity and Born charges", "method": {"name": "HSE06 perturbation theory, with the ions held, on the structure from r²SCAN+rVV10, in its magnetic order", "program": "dft", "known_error": "In our tests of HSE06 on 15 magnetic insulators, beside four in which it gave no value or didn't finish, the electronic permittivity was typically 6% from the measured one, and no crystal's mean error was much over 10%, except in two compounds of Eu, whose values were 20 and 51% too high, but no tested crystal was made of layers or chains."}, "notes": ["HSE06, or a U, can also open a gap in a crystal that is really a metal, and an insulator's response then doesn't apply to it.", "The indices and the reflectance, at normal incidence, hold well below the gap and above the vibrations, and the polarisability is by Clausius and Mossotti's relation. A single permittivity is a mean over directions, and the single index and the reflectance follow from the mean electronic permittivity. The principal indices are listed lowest first, and the birefringence is their spread.", "Tensors have x along a and y in the plane of a and b, and a Born tensor is that of the atom at its site's listed position, with a row for each direction of the field. An element's sites are numbered in the structure's order.", "The structure's stability wasn't tested in HSE06.", "The remaining notes are on the crystal's structure and ground state.", "r²SCAN+rVV10 can give a metal moments that are too large, or that the real one lacks, and can choose the wrong order."], "caution": "Some of these results are doubtful; see the notes after them.", "structure": {"cell": {"a": 4.156, "b": 4.78, "c": 8.074, "alpha": 102.12, "beta": 99.29, "gamma": 108.88}, "sites": [["Mn", "1a", 0, 0, 0], ["S", "1a", 0.0452, 0.269, 0.7762], ["S", "1a", 0.2343, 0.7375, 0.4661], ["S", "1a", 0.4198, 0.4878, 0.2956], ["S", "1a", 0.733, 0.5112, 0.7752], ["S", "1a", 0.8823, 0.8275, 0.2986], ["F", "1a", 0.5202, 0.0222, 0.0397]], "relaxed_in": "r²SCAN+rVV10", "starting_structure": "a calculated one from the Alexandria database"}, "values": {"electronic_permittivity": 12.6, "refractive_index": 3.55, "principal_refractive_indices": [2.044, 2.278, 5.327], "birefringence": 3.284, "reflectance_below_the_gap": 0.314, "electronic_polarisability_Å3_per_formula_unit": 27.3, "electronic_permittivity_tensor": [[28.2, -1.83, -0.03], [-1.83, 5.33, -0.01], [-0.03, -0.01, 4.18]], "born_charges_e": [{"site": "Mn", "mean": 2.32, "tensor": [[2.09, -0.18, 0], [0.21, 2.6, -0.01], [0, 0, 2.26]]}, {"site": "S1", "mean": -0.48, "tensor": [[-0.17, 0.19, 0.23], [0.02, -0.69, -0.12], [0.08, 0.09, -0.59]]}, {"site": "S2", "mean": 0.3, "tensor": [[0.27, -0.07, 0.01], [-0.46, 0.32, 0.01], [0.01, 0, 0.31]]}, {"site": "S3", "mean": -0.02, "tensor": [[0.19, -0.21, -0.49], [0.01, -0.16, -0.14], [-0.29, -0.17, -0.09]]}, {"site": "S4", "mean": -0.54, "tensor": [[-0.33, 0.22, -0.23], [0.01, -0.7, 0.1], [-0.08, -0.1, -0.59]]}, {"site": "S5", "mean": -0.03, "tensor": [[0.21, -0.23, 0.49], [0, -0.19, 0.15], [0.29, 0.17, -0.12]]}, {"site": "F", "mean": -1.54, "tensor": [[-2.26, 0.28, -0.01], [0.21, -1.18, 0.01], [-0.01, 0.01, -1.18]]}]}, "ground_state": {"method": "r²SCAN+rVV10", "program": "dft", "energy_above_hull_meV_per_atom": 227, "magnetic_order": "antiferromagnetic"}, "notes_on_the_results": {"notes": ["Light that passes straight through the layers has indices of 2.278 and 5.327, which differ by 3.050.", "The crystal has no gap in r²SCAN+rVV10, and a separate run found one of 0.20 eV in HSE06.", "Where the gap without exact exchange is narrow or closed, as it is here, HSE06's electronic permittivity can be far off.", "The remaining notes are on the crystal's structure and ground state.", "The crystal's relaxation moved far from the starting structure.", "The crystal's structure is within 0.1 Å of space group C2.", "The ground state's bands, in r²SCAN+rVV10, touch or overlap only slightly, and that functional can close a real gap."]}, "run_times": {"this_property": ["HSE06 single point (14 atoms, 36 k-points, spin-polarised): 24 s on 16 vCPUs (AMD EPYC).", "HSE06 DFPT permittivity and Born charges with their ground state (14 atoms, 36 k-points, 960-point k-mesh for the field's response in a reduced basis, 3,024-point k-mesh for the sum of the electric susceptibility, 12-point k-mesh for the exact exchange in that response, spin-polarised): 2.4 h on 32 vCPUs (Intel Xeon).", "Together these used 78 vCPU-hours."]}}